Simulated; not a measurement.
{"formula": "Zn2Mo3O8", "space_group": "P6_3mc", "property": "band gap under pressure", "method": {"name": "r²SCAN+U (U = 2.7 eV on Mo), from cells of slightly less and more volume with the shape and atoms relaxed, at 0 K", "program": "dft", "known_error": "In our tests of r²SCAN on nine mostly stiff crystals without moments, the gap's dE/d ln V was on average 1.0 eV from the measured one and its dE/dP 7 meV per GPa, though a soft crystal's error per GPa can be many times that."}, "notes": ["The remaining notes are on the crystal's structure and ground state.", "In our tests on oxides, the gap in r²SCAN with a U missed measured ones by 0.5 eV on average, and was about as often too wide as too narrow.", "A U works against bonds between atoms of Mo or W, and favours moments in their place: in our tests with r²SCAN, it removed the pairs of MoO₂'s measured structure, and took the real La₂Mo₂O₇ from 9 to 67 meV per atom above the hull. This crystal has such bonds, so its energy above the hull is probably too high."], "caution": "Some of these results are doubtful; see the notes after them.", "structure": {"cell": {"a": 5.773, "c": 9.91}, "sites": [["Zn", "2b", "1/3", "2/3", 0], ["Zn", "2b", "1/3", "2/3", 0.4318], ["Mo", "6c", 0.1454, 0.8546, 0.6982], ["O", "2a", 0, 0, 0.0554], ["O", "2b", "1/3", "2/3", 0.8039], ["O", "6c", 0.1669, 0.8331, 0.3146], ["O", "6c", 0.4882, 0.5118, 0.5831]], "relaxed_in": "r²SCAN+U (U = 2.7 eV on Mo)", "starting_structure": "a measured one from the Crystallography Open Database"}, "values": {"gap_slope_with_pressure_meV_per_GPa": -1.4, "gap_slope_with_log_volume_eV": 0.26, "least_direct_gap_slope_with_log_volume_eV": 0.24, "hydrostatic_bulk_modulus_GPa": 187}, "ground_state": {"method": "r²SCAN+U", "program": "dft", "energy_above_hull_meV_per_atom": 94, "band_gap_eV": 2.41, "magnetic_order": "none"}, "notes_on_the_results": {"notes": ["With 2% less and more volume (steps of 0.02 in ln V), and the shape and atoms relaxed, the pressure changes by +3.93 and −3.57 GPa, which is a bulk modulus of 187 GPa. Each 1% of volume changes a by 0.25% and c by 0.50%.", "The r²SCAN+U gap changes by −6 meV when squeezed and by +4 meV when stretched, so dE/d ln V is 0.26 eV and dE/dP is −1.4 meV per GPa.", "The least direct gap changes by −6 meV when squeezed and by +4 meV when stretched, so its dE/d ln V is 0.24 eV and its dE/dP is −1.3 meV per GPa.", "A slope of under 1 eV in the volume is within the method's error, so even its sign is unsure."]}, "run_times": {"this_property": ["r²SCAN+U relaxation in a fixed cell, 5 runs (26 atoms, 196 k-points): from 28 s (3 steps) to 64 s (7 steps) on 16 vCPUs (AMD EPYC), summing to 3.7 min.", "r²SCAN+U single point with band energies, 3 runs (26 atoms, 196 k-points): from 14 s (bands at 36 k-points) to 32 s (bands at 37 k-points) on 16 vCPUs (AMD EPYC), summing to 70 s.", "Together these used 78 vCPU-minutes."]}}